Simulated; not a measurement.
{"formula": "BaTi5O11", "space_group": "P2_1/c", "property": "the electronic and static permittivities, Born charges and optical vibrations at Γ", "method": {"name": "the dielectric response, starting from the crystal as relaxed in r²SCAN+rVV10", "program": "our DFT code", "run_in": "r²SCAN+rVV10", "as_run": ["Our DFT code calculated the response to a field by perturbation theory in r²SCAN, and the vibrations at Γ from displacements in r²SCAN+rVV10, for the relaxed crystal."], "by_quantity": ["birefringence: r²SCAN, of the electrons alone, at long wavelengths; in size", "electronic permittivity: r²SCAN", "refractive index: r²SCAN, of the electrons alone, at long wavelengths"], "in_general": "Perturbation theory gives the electronic permittivity and, except in most magnets, the Born charges. Where it can't take the ground state's functional, another stands in. Harmonic vibrations give the ions' part. Against measurements, r²SCAN's electronic permittivity was typically 5% off (HSE06's 2%), at worst 31% high or 66% low, and the top frequency 3%. Across 120 crystals, r²SCAN's static permittivity was typically 4% off below 20, and 21% above. Our DFT code gives the electrons' response and force constants. A repeat uses VASP. Our own scripts take slopes where runs give only forces or Berry phases, impose symmetry and sum rules, find the modes, and apply Gonze and Lee's formulas."}, "notes": ["Our DFT code calculated the response to a field by perturbation theory in r²SCAN, and the vibrations at Γ from displacements in r²SCAN+rVV10, for the relaxed crystal."], "structure": {"cell": {"a": 7.52, "b": 14.039, "c": 9.898, "beta": 130.23}, "sites": [["Ba", "4e", 0.0318, 0.0827, 0.2312], ["Ti", "4e", 0.0237, 0.6615, 0.6556], ["Ti", "4e", 0.2398, 0.1751, 0.6896], ["Ti", "4e", 0.2938, 0.6613, 0.0503], ["Ti", "4e", 0.477, 0.5091, 0.733], ["Ti", "4e", 0.4905, 0.1742, 0.0705], ["O", "4e", 0.0182, 0.603, 0.8391], ["O", "4e", 0.0132, 0.748, 0.0053], ["O", "4e", 0.2108, 0.5716, 0.6707], ["O", "4e", 0.2348, 0.2399, 0.8716], ["O", "4e", 0.2482, 0.0869, 0.0268], ["O", "4e", 0.2646, 0.7417, 0.8736], ["O", "4e", 0.2798, 0.0833, 0.5812], ["O", "4e", 0.2973, 0.5907, 0.2268], ["O", "4e", 0.481, 0.2415, 0.2435], ["O", "4e", 0.4982, 0.0975, 0.9114], ["O", "4e", 0.5065, 0.5749, 0.1051]], "relaxed_in": "r²SCAN+rVV10", "starting_structure": "a measured one from the Crystallography Open Database"}, "values": {"electronic_permittivity": "5.43 (in r²SCAN)", "static_permittivity": 45.0, "refractive_index": "2.331 (in r²SCAN)", "birefringence": "0.071 (in r²SCAN)", "lowest_optical_vibration_at_Γ_in_cm⁻¹": 58, "highest_vibration_at_Γ_without_the_longitudinal_shift_in_cm⁻¹": 846, "highest_vibration_at_Γ_with_the_longitudinal_shift_in_cm⁻¹": 873}, "notes_on_the_results": {"notes": ["Electronic permittivity ε∞, with the ions held: 5.43 along b, and from 5.27 to 5.60 in the plane of a and c, with a mean of 5.43. Well below the gap and above the vibrations, the mean gives a refractive index of 2.331, and the birefringence is 0.071.", "Born charges in e, as means over directions, with their range over an element's sites: Ba +2.99, Ti +5.24 to +6.04, O −3.04 to −2.56.", "Static permittivity, with the ions free and the cell held: 42.8 along b, and from 38.2 to 54.0 in the plane of a and c, with a mean of 45.0. Of the 39.6 that the ions add to the mean, 3.55 comes from the vibration at 229 cm⁻¹ (kinetic energy 61% O and 39% Ti) and 3.43 from that at 172 cm⁻¹ (53% O and 44% Ti). The lowest vibration that adds 0.1 or more is at 82 cm⁻¹ (80% Ba and 15% Ti), and adds 0.17. The polar vibrations' mean frequency, weighted by what each adds and taken over inverse squares, is 179 cm⁻¹.", "Optical vibrations at Γ, without the longitudinal shift, run from 58 to 846 cm⁻¹, and number 201. The lowest one's kinetic energy is 51% Ba, 35% Ti and 14% O, and the highest one's 86% O and 14% Ti. With the field that a long polar wave brings, the highest frequency in any direction is 873 cm⁻¹."]}, "run_times": {"this_calculation": ["Our DFT code, r²SCAN+rVV10 finite-difference Γ-point phonons with their ground state (68 atoms, 12 k-points): 17 min on 16 vCPUs (AMD EPYC).", "Our DFT code, r²SCAN DFPT permittivity and Born charges with their ground state (68 atoms, 12 k-points, further k-points of its own for the field's response): 1.7 min on 16 vCPUs (AMD EPYC).", "Together these used 5.0 vCPU-hours."]}}